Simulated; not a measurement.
{"formula": "BiNiNbO5", "space_group": "P-1", "property": "altermagnetism and spin splitting", "method": {"name": "r²SCAN+U (U = 2.4 eV on Ni)", "program": "dft", "known_error": "Its classing of a given order agreed with a second analysis for all 137 antiferromagnets in our tests, so it is as sure as the calculated order and structure."}, "notes": ["The values leave out spin–orbit coupling.", "The remaining notes are on the crystal's structure and ground state.", "In our tests on oxides of divalent Mn or Ni, the gap in r²SCAN with a U was mostly too narrow, by up to 1.8 eV.", "With spin–orbit coupling a gap in r²SCAN+U is usually too narrow, so it needn't be nearer the real one than the gap without.", "r²SCAN+U can choose the wrong magnetic order, or give one to a crystal that really has none."], "caution": "The crystal's structure or ground state is in some doubt; see the notes after the results.", "values": {"is_altermagnet": false, "largest_spin_moment_within_a_sphere_μB": 1.71}, "structure": {"cell": {"a": 5.277, "b": 6.916, "c": 7.211, "alpha": 111.46, "beta": 106.23, "gamma": 94.67}, "sites": [["Bi", "2i", 0.0965, 0.2581, 0.037], ["Ni", "2i", 0.3354, 0.871, 0.757], ["Nb", "2i", 0.3315, 0.3045, 0.6012], ["O", "2i", 0.0643, 0.2767, 0.3554], ["O", "2i", 0.2282, 0.1462, 0.7408], ["O", "2i", 0.2683, 0.9964, 0.0515], ["O", "2i", 0.3739, 0.7666, 0.4628], ["O", "2i", 0.4416, 0.5929, 0.7896]], "relaxed_in": "r²SCAN+U (U = 2.4 eV on Ni)", "starting_structure": "a calculated one from the Open Quantum Materials Database"}, "ground_state": {"method": "r²SCAN+U", "program": "dft", "energy_above_hull_meV_per_atom": 75, "magnetic_order": "antiferromagnetic"}, "notes_on_the_results": {"notes": ["In the calculated order, spins are parallel out to 3.16 Å, and opposed in 3/4 of the Ni–Ni pairs at 5.28 Å and in none at 5.33 Å. The real crystal's pattern can be another.", "It isn't an altermagnet, since a translation takes one spin's atoms to the other's, which makes the two spins' bands the same at every k-point. None of the orders that were searched is one.", "The remaining notes are on the crystal's structure and ground state.", "The ground state's band edges weren't searched for again with spin–orbit coupling, so its gap with that may be too wide."]}}